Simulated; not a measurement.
{"formula": "RbLiHgTe2", "space_group": "I-4m2", "property": "refractive index and optical absorption", "method": {"name": "r²SCAN+rVV10 by independent particles, moved to HSE06's gap, without excitons, local fields, phonons or spin–orbit coupling", "program": "dft", "known_error": "In our tests on 54 crystals with direct gaps over 1.2 eV, it missed the refractive index measured below the gap by 3% on average, while Abbe numbers were about a quarter too high, and absorption near the edge was often only half the measured."}, "notes": ["If p, d or f levels of Hg and Te form a band edge, spin–orbit coupling mixes them, which can shrink the spread between polarisations.", "The onsets share the error of HSE06's gap. In our tests on 150 semiconductors to which it gave 1 to 4 eV, HSE06 missed the measured gap by 0.3 eV on average, and was up to about 1 eV too narrow in ionic ones.", "The remaining notes are on the crystal's structure and ground state.", "Without spin–orbit coupling, a narrow gap in r²SCAN+rVV10 of a compound of Sb, Te, Hg or Tl can be too wide as well as too narrow.", "With spin–orbit coupling a gap in r²SCAN+rVV10 is usually too narrow, so it needn't be nearer the real one than the gap without."], "caution": "Some of these results are doubtful; see the notes after them.", "values": {"refractive_index_at_long_wavelengths": 2.65, "electronic_permittivity": 7.02, "refractive_index_at_589_nm": 3.07, "refractive_index_at_589_nm_by_polarisation": {"across c": 3.1, "along c": 3.01}, "birefringence_at_long_wavelengths": 0.073, "birefringence_at_589_nm": 0.092, "abbe_number": null, "onset_of_direct_absorption_at_1_per_μm_eV": 1.48, "onset_above_band_gap_eV": 0.09, "onset_of_direct_absorption_at_10_per_μm_eV": 2.37, "direct_absorption_at_589_nm_per_μm": 6.3, "efficiency_of_an_ideal_solar_cell_0.5_μm_thick_by_direct_absorption_percent": 30.1}, "structure": {"cell": {"a": 4.554, "c": 15.207}, "sites": [["Rb", "2a", 0, 0, 0], ["Li", "2c", 0, 0.5, 0.25], ["Hg", "2d", 0, 0.5, 0.75], ["Te", "4e", 0, 0, 0.364]], "relaxed_in": "r²SCAN+rVV10", "starting_structure": "a calculated one from the Alexandria database"}, "ground_state": {"method": "r²SCAN+rVV10", "program": "dft", "energy_above_hull_meV_per_atom": 0, "magnetic_order": "none"}, "notes_on_the_results": {"notes": ["Every transition is moved up by 0.37 eV, which makes the least direct gap 1.39 eV, as in HSE06. That is also its band gap.", "The transition across r²SCAN+rVV10's least direct gap, at Γ, is allowed: its Kane energy 2|p|²/m is 3.00 eV, as a mean over polarisations (0.00 across c and 9.0 along c).", "Some polarisation reaches 1 per μm at 1.40 eV, and at 1.58 eV all of them do, a spread of 0.18 eV. By axis, it is first reached at 1.58 eV across c and 1.40 eV along c.", "Up to 8 eV, the mean ε₂, smoothed by 0.1 eV, has peaks of 6.4 at 3.2 eV and 11 at 5.0 eV.", "Light of 589 nm lies above the direct gap, so the index there is the real part of a complex one, which we haven't tested and which can change fast with the wavelength. The mean index rises by 0.4034 from 656 to 486 nm, for an Abbe number of 5.1, which doesn't count, since the crystal absorbs at or near those wavelengths.", "Sunlight (AM1.5G) offers 33.4 mA/cm² above the band gap of 1.39 eV, of which a film 500 nm thick on a mirror, with no reflection at its front, absorbs 30.1. With only the radiative loss of a perfect absorber with that gap, a film's efficiency would be 30.1%.", "Spin–orbit coupling, which is left out, narrows the least direct gap by 0.23 eV, and may move the onsets by as much. The absorption at 589 nm could then be much stronger."]}, "run_times": {"this_property": ["HSE06 single point with band energies (5 atoms, 147 k-points, bands at 3 k-points): 42 s on 16 vCPUs (Intel Xeon).", "r²SCAN+rVV10 single point with independent-particle optics (5 atoms, 100 k-points, 50-point k-mesh for the optics, 61 bands, k·p interpolation between the k-points): 38 s on 4 vCPUs (Intel Xeon).", "r²SCAN+rVV10 single point with independent-particle optics (5 atoms, 100 k-points, 1 k-point for the optics, 9 empty bands): 23 s on 4 vCPUs (Intel Xeon).", "Together these used 15 vCPU-minutes."]}}